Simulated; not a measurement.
{"formula": "La4ON2", "space_group": "R-3m", "property": "one free layer's structure and bands, and the energy to peel it off the crystal", "method": {"name": "r²SCAN+rVV10", "program": "dft", "known_error": "Layers with moments or a Hubbard U are all but untested against measurement, and in our tests of r²SCAN+rVV10 on others its exfoliation energies lay within the wide scatter of measurements for three crystals and 35% under the one measurement for a fourth, and of gapless layers only graphene has been compared, whose work function it put 0.3 eV too low."}, "notes": ["The layer's values leave out spin–orbit coupling.", "The free layer keeps the order of spins that it has within the crystal, and no other was tried.", "r²SCAN can give a metal moments that the real one lacks, so the layer's may be false, and so may the bands that it has with them.", "The layer was relaxed with about 14 Å of vacuum between its images, keeping its symmetry, and wasn't tested for distortions or unstable vibrations. Its cell is converged to about 0.3% by its stress, with any steps made between relaxations in fixed cells.", "The space group and the ground state are the bulk crystal's, as are the sizes of the errors in the later notes, though their warnings about the method hold for the layer too."], "caution": "Some of these results are doubtful; see the notes after them.", "structure": {"free_layer": {"layer_group_in_its_standard_setting": "p-3m1", "cell": {"a": 3.647, "b": 3.647, "gamma": 120.0}, "columns": ["element", "x", "y", "height_Å"], "atoms": [["La", 0.0, 0.0, -4.465], ["La", 0.3333, 0.6667, -1.572], ["La", 0.6667, 0.3333, 1.572], ["La", 0.0, 0.0, 4.465], ["O", 0.0, 0.0, 0.0], ["N", 0.6667, 0.3333, -3.0], ["N", 0.3333, 0.6667, 3.0]], "relaxed_in": "r²SCAN+rVV10"}, "bulk_crystal": {"cell": {"a": 3.672, "c": 38.075}, "sites": [["La", "6c", 0, 0, 0.1167], ["La", "6c", 0, 0, 0.2926], ["O", "3a", 0, 0, 0], ["N", "6c", 0, 0, 0.4119]], "relaxed_in": "r²SCAN+rVV10", "starting_structure": "a calculated one from the Alexandria database"}}, "values": {"exfoliation_energy_meV_per_Å2": 84.3, "exfoliation_energy_meV_per_atom": 141, "exfoliation_energy_from_a_better_stacking_meV_per_Å2": 85.2, "layer_band_gap_eV": 0.0, "layer_states_at_fermi_level_per_eV_per_atom": 0.29, "layer_band_overlap_eV": 0.65, "layer_work_function_eV": 3.3, "layer_magnetic_order": "ferromagnetic", "layer_net_moment_μB_per_formula_unit": 0.3, "layer_thickness_between_outermost_nuclei_Å": 8.93, "layer_strain_when_freed_percent": -0.7, "layer_spacing_in_the_crystal_Å": 12.69, "shortest_contact_between_layers_Å": 4.36}, "ground_state": {"method": "r²SCAN+rVV10", "program": "dft", "energy_above_hull_meV_per_atom": 32, "magnetic_order": "ferromagnetic", "kind_of_order_is_decided_in_this_method": false}, "notes_on_the_results": {"notes": ["Those differ slightly, which adds to the error of any difference between the runs, and can by itself fail a check.", "By an estimate from runs of rigid layers, the crystal would gain 0.8 meV/Å² by sliding its layers to another stacking.", "The layer's bands overlap only slightly, and the method makes gaps too narrow, so the real layer may have one.", "The shortest contact between the crystal's layers is La–La, which may be partly a chemical bond, unlike those in the van der Waals crystals of our tests.", "The remaining notes are on the crystal's structure and ground state.", "The magnetic order is undecided, since a rougher run with opposed spins, which are slight within the atomic spheres, ended near or below parallel spins and wasn't followed up. DFT often gives a metal weak moments that the real one lacks, so this one's may not be real."]}, "run_times": {"this_property": ["r²SCAN+rVV10 single point, 5 runs (7 atoms, 1,350 k-points, spin-polarised): 33 to 65 s each on 16 vCPUs (AMD EPYC), summing to 3.5 min.", "r²SCAN+rVV10 single point, 2 runs (7 atoms, 225 k-points, spin-polarised, cell with vacuum): 2.2 to 5.8 min each on 4 vCPUs (AMD EPYC).", "r²SCAN+rVV10 single point (7 atoms, 225 k-points, spin-polarised, cell with vacuum): 63 s on 16 vCPUs (AMD EPYC).", "r²SCAN+rVV10 relaxation in a fixed cell, with its SCF unconverged (7 atoms, 225 k-points, spin-polarised, cell with vacuum): 65 s on 16 vCPUs (AMD EPYC).", "r²SCAN+rVV10 relaxation in a fixed cell, 7 runs (7 atoms, 225 k-points, cell with vacuum): from 19 s (3 steps) to 4.8 min (spin-polarised, 5 steps) on 16 vCPUs (AMD EPYC), summing to 16 min.", "r²SCAN+rVV10 single point with band energies, 5 runs (7 atoms, 225 k-points, spin-polarised, cell with vacuum): from 43 s (bands at 107 k-points) to 84 s (bands at 14 k-points) on 16 vCPUs (AMD EPYC), summing to 5.3 min.", "Together these used 7.7 vCPU-hours."]}}